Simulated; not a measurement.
{"formula": "TiNi3", "space_group": "P6_3/mmc", "property": "relaxed structure and ground state", "method": {"name": "r²SCAN", "program": "ABINIT 10.8.3", "in_general": "The crystal is relaxed with density functional theory in ABINIT, a plane-wave PAW code, using r²SCAN, a meta-GGA functional, with spin. DFT starts from a learned potential's guess (PET-MAD or PET-OMat) where that lies near the starting structure, and from the starting structure too where the guess goes far. A few collinear magnetic orders are tried wherever a moment survives, and the relaxation keeps the starting symmetry unless such an order lowers it. All this is at 0 K, for perfectly ordered crystals, without zero-point energy, spin–orbit coupling, a Hubbard U or long-range dispersion forces. ABINIT's PAW files are the JTH set, which was made with PBE."}, "values": {"volume_Å3_per_atom": 11.46, "density_g_per_cm3": 8.11, "formation_energy_eV_per_atom": -0.462, "band_gap_eV": 0.0, "magnetic_order": "none"}, "structure": {"cell": {"a": 5.066, "c": 8.251}, "sites": [["Ti", "2a", 0, 0, 0], ["Ti", "2c", "1/3", "2/3", 0.25], ["Ni", "6g", 0.5, 0, 0], ["Ni", "6h", 0.8277, 0.6554, 0.25]], "relaxed_in": "r²SCAN", "starting_structure": "a measured one from the Crystallography Open Database", "before_relaxation": {"space_group": "P6_3/mmc", "cell": {"a": 5.096, "c": 8.304}, "sites": [["Ti", "2a", 0, 0, 0], ["Ti", "2c", "1/3", "2/3", 0.25], ["Ni", "6g", 0.5, 0, 0], ["Ni", "6h", 0.8334, 0.6668, 0.25]]}}, "measured": ["Measured at an unlisted temperature: a = 5.096 Å and c = 8.304 Å (Zeitschrift für Kristallographie 101, 78, 1939; COD 1010452). Cells that old were often given in kX units, and so may be 0.2% too short. The relaxed volume is 1.8% smaller. In the measured cell, the relaxed fractional coordinates put every atom within 0.05 Å of its measured place."], "notes_on_the_results": {"notes": ["Relaxed TiNi₃: space group P6_3/mmc, 16 atoms in the primitive cell, 11.46 Å³ per atom, 8.11 g/cm³", "Neighbours: Ti1 has 12 Ni (6 at 2.53 and 6 at 2.56 Å) [cuboctahedron]. Ti2 has 12 Ni at 2.53 Å [anticuboctahedron]. Ni1 has 8 Ni (4 at 2.51 and 4 at 2.53 Å) and 4 Ti at 2.53 Å [cuboctahedron]. Ni2 has 8 Ni (2 at 2.45, 4 at 2.51 and 2 at 2.62 Å) and 4 Ti (2 at 2.53 and 2 at 2.56 Å) [anticuboctahedron]. The shortest Ti–Ti distance is 3.58 Å.", "Formation energy: −0.462 eV per atom, from ω-Ti (space group P6/mmm, lower in r²SCAN than its usual form) and ferromagnetic fcc Ni (space group Fm-3m).", "Magnetism: no moments. No lower state came from starting with parallel spins.", "Band gap (r²SCAN): none, as the valence and conduction bands overlap, by at least 0.59 eV. The density of states at the Fermi level, averaged over about 0.1 eV, is 0.17 per eV per atom."]}, "run_times": {"this_calculation": ["ABINIT, r²SCAN single point, 5 runs (16 atoms): from 3.4 min (48 k-points, spin-polarised, light settings) to 31 min (196 k-points, spin-polarised, light settings) on 16 vCPUs, summing to 58 min.", "The learned potential PET-OMat, finite-difference Hessian to precondition DFT's relaxation (16 atoms): 10 s on 4 vCPUs (Intel Xeon).", "ABINIT, r²SCAN relaxation (16 atoms, 144 k-points, 2 steps): 8.2 min on 16 vCPUs (AMD EPYC).", "ABINIT, r²SCAN single point with band energies (16 atoms, 320 k-points, bands at 298 k-points): 25 min on 16 vCPUs (AMD EPYC).", "Together these used 24 vCPU-hours."]}}